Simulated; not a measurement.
{"material": "amorphous Zr₅₅Al₂₇Ni₁₈", "nominal_atomic_percent": {"Al": 27.0, "Ni": 18.0, "Zr": 55.0}, "how_its_cells_were_made": "The learned potential PET-MAD-S 1.6 cooled 6 melts of about 100 atoms (starting temperature 2100 to 2400 K) at 23 to 26 K/ps, with its pressure corrected to DFT's, to 45% of their starting temperature, and then to 300 K in a few ps. VASP, in r²SCAN at one k-point, without spin, then relaxed each glass's atoms and volume at 0 K. So fast a quench leaves more disorder than a real glass has, and the composition may really crystallise or unmix.", "cell": "Number 1 of 6. One cell's values scatter about the glass's.", "atoms_in_the_cell": {"Al": 26, "Ni": 18, "Zr": 54}, "structure": {"method": "A learned potential's quench, relaxed in r²SCAN by VASP.", "cubic_cell_side_angstrom": 12.283, "positions_angstrom": {"Al": [[3.97, 2.28, 7.28], [3.13, 0.94, 4.84], [5.1, 11.49, 9.1], [5.91, 0.79, 0.41], [10.56, 7.49, 10.18], [1.16, 2.25, 6.54], [8.4, 3.7, 6.0], [6.3, 4.87, 4.48], [8.96, 6.54, 5.53], [3.94, 6.14, 7.01], [4.66, 9.04, 1.97], [1.08, 7.54, 3.64], [9.99, 3.68, 10.44], [1.19, 2.46, 3.81], [0.43, 11.81, 10.24], [9.76, 8.96, 2.4], [11.15, 11.0, 1.03], [7.02, 11.72, 4.31], [6.73, 9.47, 9.88], [6.12, 2.71, 2.43], [5.7, 9.45, 4.25], [3.71, 8.07, 11.1], [4.29, 4.42, 9.75], [12.0, 5.3, 9.84], [1.57, 2.6, 0.96], [8.55, 0.86, 5.87]], "Ni": [[11.55, 3.98, 3.14], [9.89, 11.23, 9.31], [10.39, 4.71, 5.24], [11.62, 9.77, 10.85], [6.17, 9.39, 7.47], [2.58, 10.49, 10.18], [10.12, 11.16, 6.49], [0.45, 0.54, 0.14], [4.11, 8.67, 5.99], [0.15, 9.68, 2.71], [3.48, 2.36, 2.68], [6.9, 4.91, 1.09], [6.23, 1.01, 7.59], [2.93, 2.42, 9.58], [8.12, 7.4, 10.38], [2.16, 10.2, 6.69], [3.12, 6.53, 9.27], [4.6, 5.88, 11.62]], "Zr": [[11.32, 6.77, 7.31], [8.98, 8.6, 8.01], [10.32, 0.64, 11.3], [11.83, 7.93, 0.66], [10.83, 2.13, 4.96], [0.67, 4.95, 5.33], [10.78, 6.42, 3.22], [1.9, 4.49, 8.16], [8.12, 2.7, 0.08], [2.99, 0.63, 11.57], [11.11, 1.86, 1.84], [9.17, 9.59, 11.52], [0.48, 2.52, 10.42], [3.57, 3.96, 4.93], [2.34, 0.08, 8.23], [12.02, 9.94, 8.09], [5.46, 1.86, 9.9], [11.47, 9.02, 5.15], [8.45, 9.3, 5.03], [11.5, 4.7, 0.43], [4.4, 3.16, 0.17], [6.37, 7.29, 6.21], [4.84, 10.55, 11.86], [3.89, 6.99, 4.09], [2.49, 7.48, 1.25], [6.99, 4.56, 10.65], [1.67, 7.71, 6.56], [5.83, 6.85, 9.26], [8.41, 2.22, 8.61], [10.27, 11.5, 3.87], [1.68, 4.98, 2.5], [11.08, 3.74, 7.6], [8.78, 5.58, 8.46], [7.62, 12.18, 10.72], [1.64, 10.16, 0.22], [11.2, 0.71, 7.92], [4.66, 5.29, 1.97], [9.08, 6.5, 0.5], [7.31, 7.23, 3.03], [0.61, 11.86, 5.51], [1.11, 7.91, 10.0], [3.79, 9.08, 8.43], [8.76, 4.08, 2.95], [2.63, 9.92, 4.06], [6.0, 2.01, 5.19], [2.11, 5.1, 11.55], [6.3, 7.65, 0.04], [1.38, 12.24, 2.48], [4.7, 12.11, 2.7], [8.33, 0.71, 2.1], [7.2, 10.25, 1.73], [7.78, 11.25, 7.75], [4.76, 11.33, 6.22], [6.03, 4.24, 7.5]]}}, "density": {"method": "The volume that VASP's r²SCAN gave after the learned potential's quench.", "known_error": "Against 31 measured amorphous metals it was 3% high on average, and its root-mean-square error in a change was 9%.", "g_per_cm3": 5.99}, "resistivity": {"method": "Calculated by the Kubo–Greenwood formula, in r²SCAN without spin, by our plane-wave PAW DFT code, at 500 eV on a shifted 3×3×3 mesh. The formula's delta function is broadened to a half-width of 0.1 eV at 1/e of its height. The conductivity is averaged over the axes. The structure is VASP's relaxed one, with no thermal motion, so the temperature enters only by the Fermi function. Spin–orbit coupling, localisation beyond the cell, and a real sample's impurities, voids and surfaces are left out.", "known_error": "It narrowly missed our bar on 93 measured amorphous metals with under 40% of Mn, Fe and Co. It was about 10% low on average, and the root-mean-square error of the logarithm was 26% (32% among films), against 53% for one constant. By a split made afterwards, the 71 that are based on transition metals give 21% against 28%, with 83% of clearly different pairs in the right order, where our bar is 85%. All ten that measure over 300 µΩ cm came out at 0.4 to 0.7 of that. Only one of the 93 held nitrogen, and none was a boride or phosphide of an early transition metal.", "cautions": ["Some of these results are doubtful; see the notes after them."], "at_300_k_microohm_cm": 206.0, "at_other_broadenings_microohm_cm": {"0.05 eV": 219.0, "0.2 eV": 193.0, "0.4 eV": 179.0}, "notes_on_the_results": {"cautions": ["In this cell, the program found no broadening at which the conductivity is level at 300 K.", "The ten checked alloys that were calculated at over 200 µΩ cm came out at 0.5 to 1.4 of their measured values, and mostly too low."]}}, "density_of_states": {"method": "Our sums over the same levels, in r²SCAN without spin, by our plane-wave PAW DFT code, each broadened by exp(−x²/s²) with s = 0.15 eV, and counting both spins.", "known_error": "It wasn't checked against measurements. A measured Sommerfeld coefficient is larger than the bare one, by the electrons' coupling to vibrations and spins.", "at_the_fermi_level_per_ev_and_atom": 0.77}, "run_times": ["r²SCAN ground state and Kubo–Greenwood sums in our DFT code (98 atoms): 228 s on 16 vCPUs (AMD EPYC)."]}